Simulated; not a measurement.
{"formula": "KIO2Cl2", "space_group": "Cmcm", "property": "spin–orbit splittings at the band edges", "method": {"name": "r²SCAN with spin–orbit coupling", "program": "dft", "known_error": "In our tests on 11 semiconductors with no atom heavier than tellurium, r²SCAN's split-off energies were typically 5% under the measured ones (in Carrier and Wei, arXiv:cond-mat/0403409), while its gaps are usually too narrow, and its spin splittings have had only one test against measurement (Sakano et al., arXiv:1205.3005)."}, "notes": ["The bands, and so the gap, were made self-consistent with spin–orbit coupling, with no atom moved.", "The crystal has an inversion, which with time reversal keeps every level twofold, so no band's spins are split.", "Coordinates of k are in the reciprocal axes of the conventional cell.", "The remaining notes are on the crystal's structure and ground state.", "The gap of a halide in r²SCAN+rVV10 is typically 25 to 35% too narrow, by our tests."], "values": {"r²SCAN_gap_without_the_coupling_eV": 3.73, "r²SCAN_gap_with_the_coupling_eV": 3.67, "valence_top_at": "near k = (0.42, 0, 0.5)", "conduction_bottom_at": "zone-boundary point k = (0.5, 0.5, 0)", "valence_spin_splitting_meV": 0, "valence_spin_splitting_coefficient_α_eV_Å": 0, "conduction_spin_splitting_meV": 0, "conduction_spin_splitting_coefficient_α_eV_Å": 0}, "structure": {"cell": {"a": 9.764, "b": 7.912, "c": 7.811}, "sites": [["K", "4a", 0, 0, 0], ["I", "4c", 0, 0.4658, 0.25], ["Cl", "8g", 0.2403, 0.9947, 0.25], ["O", "8f", 0, 0.3252, 0.0714]], "relaxed_in": "r²SCAN+rVV10", "starting_structure": "a calculated one from the Open Quantum Materials Database"}, "ground_state": {"method": "r²SCAN+rVV10", "program": "dft", "energy_above_hull_meV_per_atom": 56, "magnetic_order": "none"}, "notes_on_the_results": {"notes": ["Without the coupling, neither edge is a threefold level that lies clear of the other bands, so no split-off energy is given."]}, "run_times": {"this_property": ["r²SCAN single point, 2 runs (12 atoms): 9 s (32 k-points) and 22 s (128 k-points) on 4 vCPUs (Intel Xeon).", "r²SCAN single point with band energies, 3 runs (12 atoms, 32 k-points): from 19 s (bands at 42 k-points) to 24 s (bands at 54 k-points) on 4 vCPUs (Intel Xeon), summing to 63 s.", "r²SCAN+SOC single point with band energies (12 atoms, 32 k-points, with a search for the band edges over many further k-points): 5 s on 16 vCPUs (AMD EPYC).", "Together these used 7.6 vCPU-minutes."]}}